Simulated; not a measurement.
{"formula": "CrSnS2", "space_group": "C2/m", "property": "magnetic ground state among collinear orders", "method": {"name": "r²SCAN", "program": "dft", "known_error": "On metals of V to Ni other than oxides and halides in our tests, it told rightly whether a magnet has a net moment or is an antiferromagnet in 82 of 96, made strong magnets' net moments 14% too large on average, and gave moments to 13 of 22 that have no magnetic order. Its competing phases and elements may have used any of our builds. Put on one zero, their energies agreed within 0.13 meV per atom in nine of ten, but about one magnetic run in fifty ended in another state."}, "notes": ["The moments are spins alone, and a site's is that within a sphere whose radius is about 0.4 of its atom's shortest bond.", "The values with spin–orbit coupling rest on a further run, with no atom moved and the spins started along c. All the others leave it out.", "Plain r²SCAN's moments in the antiferromagnetic metals that we tested were about right where the measured ones are large, but 1 to 2 μB too high where those are about 2 μB or less. Plain r²SCAN also gives moments, small or large, to many metals that have no magnetic order.", "Without a U, r²SCAN can turn an insulating sulfide or selenide with moments into a metal, as r²SCAN did GaV₄S₈ in our tests, though most such metals had no gap in HSE06 either."], "caution": "Some of these results are doubtful; see the notes after them.", "structure": {"cell": {"a": 5.95, "b": 3.471, "c": 8.324, "beta": 103.74}, "sites": [["Cr", "2a", 0, 0, 0], ["Sn", "2d", 0, 0.5, 0.5], ["S", "4i", 0.3887, 0, 0.1614]], "relaxed_in": "r²SCAN", "starting_structure": "a calculated one from the Alexandria database"}, "values": {"magnetic_order": "antiferromagnetic", "kind_of_order_is_decided_in_this_method": true, "net_moment_μB_per_formula_unit": 0.0, "site_moments_μB": {"Cr": [2.66, -2.66], "S": [0.06, -0.06, 0.01, -0.01]}, "with_spin_orbit": {"sizes_of_spin_moments_μB": {"Cr": 2.66}}, "without_it_on_the_same_k_points": {"sizes_of_spin_moments_μB": {"Cr": 2.66}}, "list_of_orders": [{"order": "the ground state's order (spins opposed in 1/3 of the Cr–Cr pairs at 3.47 Å and 1/6 at 8.31 Å)", "energy_meV_per_magnetic_atom": -2.2}, {"order": "spins opposed in none of the Cr–Cr pairs at 3.47 Å and half at 8.31 Å", "energy_meV_per_magnetic_atom": -0.9}, {"order": "spins opposed in none of the Cr–Cr pairs at 3.47 Å and all at 8.31 Å", "energy_meV_per_magnetic_atom": -0.6}, {"order": "parallel spins", "energy_meV_per_magnetic_atom": 0}]}, "ground_state": {"method": "r²SCAN", "program": "dft", "energy_above_hull_meV_per_atom": 39}, "notes_on_the_results": {"notes": ["By their coarse meshes of k-points, the list's energies can be several meV off.", "The crystal's structure is within 0.1 Å of space group R-3m.", "The crystal's relaxation began in space group C2/c with 8 atoms in the primitive cell, and ended within 0.03 Å of the higher symmetry of space group C2/m.", "Spins are opposed in half of the Cr–Cr pairs at 3.44 Å and in none at 3.47 Å.", "This is the lowest state found from nine collinear starts. The list's distances and energies, per Cr, are from rougher runs with fewer k-points, on the structure relaxed from parallel spins. With the two compared states relaxed and with the full k-points, this state lies 9.7 meV per Cr below parallel spins. The list leaves out further states, from +5.1 up.", "In its magnetic order, a distortion shifts atoms by up to 0.03 Å, which is averaged out in the structure that is given."]}}